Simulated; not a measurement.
{"formula": "In4Se3S", "space_group": "P6_3mc", "property": "band gap", "method": {"name": "HSE06, without phonons or spin–orbit coupling, but for the values that name the coupling", "program": "dft", "known_error": "In our tests on 150 semiconductors to which it gave 1 to 4 eV, HSE06 missed the measured gap by 0.3 eV on average, and was up to about 1 eV too narrow in ionic ones."}, "values": {"band_gap_eV": 1.28, "gap_type": "direct", "valence_top_at": "Γ", "conduction_bottom_at": "Γ", "least_direct_gap_eV": 1.28, "band_gap_with_spin_orbit_eV": 1.26}, "structure": {"cell": {"a": 3.981, "c": 33.458}, "sites": [["In", "2a", 0, 0, 0], ["In", "2a", 0, 0, 0.0834], ["In", "2b", "1/3", "2/3", 0.2467], ["In", "2b", "1/3", "2/3", 0.3299], ["Se", "2a", 0, 0, 0.2083], ["Se", "2a", 0, 0, 0.3684], ["Se", "2b", "1/3", "2/3", 0.9615], ["S", "2b", "1/3", "2/3", 0.1164]], "relaxed_in": "r²SCAN+rVV10", "starting_structure": "a calculated one, made by putting other elements into a structure from the Materials Project or the Crystallography Open Database and relaxing it with the learned potential PET-OMat"}, "ground_state": {"method": "r²SCAN+rVV10", "program": "dft", "energy_above_hull_meV_per_atom": 8, "band_gap_eV": 0.9, "magnetic_order": "none"}, "notes_on_the_results": {"notes": ["The gap with spin–orbit coupling is HSE06's, less the 0.02 eV that the coupling takes from the gap in r²SCAN on this structure."]}, "run_times": {"this_property": ["HSE06 single point (16 atoms, 49 k-points): 64 s on 16 vCPUs (Intel Xeon).", "r²SCAN single point, 2 runs (16 atoms): 11 s (36 k-points) and 40 s (200 k-points) on 4 vCPUs.", "r²SCAN single point with band energies, 2 runs (16 atoms, 64 k-points): 54 s (bands at 52 k-points) and 68 s (bands at 3 k-points) on 4 vCPUs.", "r²SCAN+SOC single point with band energies (16 atoms, 49 k-points, with a search for the band edges over many further k-points): 75 s on 16 vCPUs (AMD EPYC).", "Together these used 49 vCPU-minutes.", "Of these, the runs added for a study of the band edges with spin–orbit coupling (methods run: r²SCAN, r²SCAN+SOC) used 32 vCPU-minutes.", "A calculation may also rest on runs that weren't added for it."]}}